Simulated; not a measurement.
{"formula": "Rb2KAgF5", "space_group": "C2/m", "property": "relaxed structure and formation energy", "method": {"name": "r²SCAN", "program": "dft", "known_error": "On oxides and halides in our tests, it missed measured formation enthalpies by 0.07 eV per atom and volumes by 1% on average. Its competing phases and elements may have used any of our builds. Put on one zero, their energies agreed within 0.13 meV per atom in nine of ten, but about one magnetic run in fifty ended in another state."}, "notes": ["A learned potential took the relaxation's first steps, and DFT finished it. No distortion of lower symmetry was looked for, except any that an order of spins or orbitals brings, so the crystal may be unstable against one.", "The hull is built from a list of measured and predicted phases of these elements, in the same method. Most of those were relaxed by a learned potential and then loosely by DFT, which in a few left the potential's cell as it was.", "In our tests the cohesive energies of 22 transition metals missed by 0.4 eV per atom on average, and a compound carries its elements' errors in proportion.", "A label such as F1 counts that element's sites, in the structure's order.", "The formation energy is relative to bcc Rb, bcc K, fcc Ag and F₂ molecules.", "Our list of phases has no other structure of this formula, so none was compared.", "Its gap is called direct or indirect in the zone of the magnetic cell, which is twice as large as the crystal's primitive cell and folds its bands.", "r²SCAN can choose the wrong magnetic order, or give one to a crystal that really has none."], "caution": "Some of these results are doubtful; see the notes after them.", "structure": {"cell": {"a": 7.048, "b": 13.3, "c": 4.104, "beta": 115.29}, "sites": [["Rb", "4g", 0, 0.2854, 0], ["K", "2c", 0, 0, 0.5], ["Ag", "2d", 0, 0.5, 0.5], ["F", "2b", 0, 0.5, 0], ["F", "8j", 0.2496, 0.1234, 0.3255]], "relaxed_in": "r²SCAN", "before_relaxation": {"source": "a calculated one from the Alexandria database", "space_group": "Immm", "cell": {"a": 4.265, "b": 6.448, "c": 13.442}, "sites": [["Rb", "4i", 0, 0, 0.2889], ["K", "2b", 0, 0.5, 0.5], ["Ag", "2d", 0.5, 0, 0.5], ["F", "2c", 0.5, 0.5, 0], ["F", "8l", 0, 0.2514, 0.1224]]}}, "values": {"formation_energy_eV_per_atom": -2.37, "energy_above_hull_meV_per_atom": 67, "cohesive_energy_eV_per_atom": 3.44, "band_gap_eV": 0.19, "gap_is_direct": true, "least_direct_gap_eV": 0.19, "density_g_per_cm3": 3.94, "volume_Å3_per_atom": 19.32, "magnetic_order": "antiferromagnetic", "kind_of_order_is_decided_in_this_method": true, "net_moment_μB_per_formula_unit": 0.0, "dimensions_of_bonding": 3, "is_polar": false, "nearest_neighbours_Å": {"Ag–F": 2.05, "K–F": 2.72, "Rb–F": 2.74}, "neighbours": {"Rb": "7 F at 2.74 to 2.90 Å", "K": "10 F (4 at 2.72, 2 at 3.23 and 4 at 3.49 Å)", "Ag": "6 F (2 at 2.05 and 4 at 2.29 Å) [AgF₆ octahedron, uneven bonds]", "F1": "2 Ag at 2.05 Å (180° apart), 2 Rb at 2.85 Å and 2 K at 3.23 Å", "F2": "1 Ag at 2.29 Å, 2 K at 2.72 and 3.49 Å and 3 Rb (1 at 2.74, 1 at 2.84 and 1 at 2.90 Å)"}, "shortest_distances_of_other_pairs_Å": {"Rb–Ag": 3.52, "K–Ag": 3.52, "Rb–Rb": 3.65}, "lowest_mixture_of_other_formulas": [{"formula": "RbAgF3", "space_group": "I4/mcm", "share_of_atoms": 0.556, "formation_energy_eV_per_atom": -2.067, "structure_is_from": "the Materials Project"}, {"formula": "KF", "space_group": "Fm-3m", "share_of_atoms": 0.222, "formation_energy_eV_per_atom": -2.929, "structure_is_from": "the Materials Project"}, {"formula": "RbF", "space_group": "Fm-3m", "share_of_atoms": 0.222, "formation_energy_eV_per_atom": -2.87, "structure_is_from": "the Materials Project"}], "energy_above_that_mixture_meV_per_atom": 67}, "notes_on_the_results": {"notes": ["The crystal's relaxation began in space group Immm with 9 atoms in the primitive cell, and didn't keep that symmetry.", "Through its 6 F, Ag shares corners with 2 Ag (Ag–F–Ag 180°). That count leaves out Rb and K.", "Against the structure on which the magnetic orders were first compared, the lowest one's relaxation strains the crystal by up to 8.8% and shifts atoms by up to 0.31 Å.", "Without a U, the gap in r²SCAN of a compound with moments on an open d shell can be several times too narrow."]}, "run_times": {"relaxation_and_ground_state": ["The learned potential PET-MAD, first guess at the structure, which DFT may not use (9 atoms): 12 s on 4 vCPUs (AMD EPYC).", "r²SCAN single point, 8 runs: from 4 s (9 atoms, 160 k-points, light settings) to 26 s (18 atoms, 36 k-points, spin-polarised) on 4 vCPUs, summing to 96 s.", "r²SCAN single point, 14 runs: from 6 s (18 atoms, 120 k-points, spin-polarised, light settings) to 46 s (18 atoms, 270 k-points, spin-polarised) on 16 vCPUs, summing to 5.0 min.", "r²SCAN relaxation, 10 runs: from 5 s (9 atoms, 240 k-points, spin-polarised, 4 steps) to 92 s (18 atoms, 270 k-points, spin-polarised, 5 steps) on 16 vCPUs, summing to 5.6 min.", "r²SCAN single point with band energies, 2 runs (18 atoms, 120 k-points, spin-polarised): 25 s (bands at 31 k-points) and 60 s (bands at 128 k-points) on 16 vCPUs (Intel Xeon).", "Together these used 3.3 vCPU-hours."]}}